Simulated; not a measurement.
{"formula": "C6H8FNO2", "space_group": "P4_1", "property": "orbital make-up of the electronic states", "method": {"name": "r²SCAN+rVV10, with Löwdin's projections of the states", "program": "our DFT code", "known_error": "In our tests on 61 crystals, our DFT code and VASP agreed within 0.05 eV on a centre and 1 point on a share nine times in ten, but another choice of orbitals often changes a share by 10 to 60% of itself, and typically moves a centre by 0.1 eV, or by 0.3 for an early metal's d and 0.7 for a metal's p."}, "notes": ["Our DFT code projects the states on free atoms' orbitals, made orthogonal by Löwdin's method, and our own script averages over energy, so counts and shares are approximate.", "A shell's centre is the mean energy of the middle 80% of its filled states, over all its element's atoms, and its marks are the means around their 10% and 90% points. Its count includes its share of the bonds, so a formally empty shell has one too.", "Energies are from the valence-band top, and states are counted down to −12 eV. A shell may have gaps between its marks, so its centre is a mean and needn't be a level. Weight in a distant band can pull a mark far out, and the centre too.", "The shares of the highest filled and the lowest empty state are means over any states that are degenerate with them. Those within 0.3 eV can differ, since a flatter band nearby can outweigh that state.", "The rest of the states lies in shells that aren't named, such as most elements' outer s, or in no orbital, as between the atoms.", "The remaining notes are on the crystal's structure and ground state.", "In a crystal of molecules, the gap in r²SCAN+rVV10 was typically 35 to 45% narrower than by G₀W₀ in our tests."], "caution": "Some of these results are doubtful; see the notes after them.", "structure": {"cell": {"a": 6.477, "c": 13.761}, "sites": [["C", "4a", 0.0344, 0.331, 0], ["C", "4a", 0.0763, 0.6605, 0.9663], ["C", "4a", 0.0903, 0.2556, 0.5345], ["C", "4a", 0.1157, 0.6315, 0.5836], ["C", "4a", 0.1783, 0.4143, 0.6016], ["C", "4a", 0.2743, 0.5858, 0.0159], ["H", "4a", 0.0198, 0.176, 0.9708], ["H", "4a", 0.1128, 0.5639, 0.7278], ["H", "4a", 0.1089, 0.7701, 0.9087], ["H", "4a", 0.2145, 0.1865, 0.4915], ["H", "4a", 0.2299, 0.7511, 0.596], ["H", "4a", 0.2996, 0.6586, 0.0864], ["H", "4a", 0.3331, 0.3847, 0.6283], ["H", "4a", 0.4075, 0.6108, 0.9688], ["O", "4a", 0.0035, 0.5254, 0.4238], ["O", "4a", 0.2425, 0.3667, 0.027], ["N", "4a", 0.0332, 0.5194, 0.6674], ["F", "4a", 0.0005, 0.092, 0.5882]], "relaxed_in": "r²SCAN+rVV10", "starting_structure": "a measured one from the Crystallography Open Database"}, "values": {"filled_shells": {"C 2p": {"electrons_per_atom": 2.6, "centre_eV": -5.14, "lower_mark_eV": -9.5, "upper_mark_eV": -1.5}, "H 1s": {"electrons_per_atom": 0.7, "centre_eV": -5.51, "lower_mark_eV": -10.1, "upper_mark_eV": -1.6}, "O 2p": {"electrons_per_atom": 4.5, "centre_eV": -3.5, "lower_mark_eV": -8.5, "upper_mark_eV": -0.5}, "N 2p": {"electrons_per_atom": 3.8, "centre_eV": -3.19, "lower_mark_eV": -8.7, "upper_mark_eV": -0.1}, "F 2p": {"electrons_per_atom": 5.3, "centre_eV": -4.74, "lower_mark_eV": -7.7, "upper_mark_eV": -2.4}}, "shares_within_0.3_eV_of_the_valence_band_top_percent": {"N 2p": 36, "O 2p": 23, "C 2p": 23, "H 1s": 7, "F 2p": 2, "the rest": 8}, "shares_within_0.3_eV_of_the_conduction_band_bottom_percent": {"C 2p": 36, "H 1s": 26, "O 2p": 4, "N 2p": 4, "F 2p": 3, "the rest": 27}, "shares_of_the_highest_filled_state_percent": {"N 2p": 35, "O 2p": 27, "C 2p": 21, "H 1s": 8, "F 2p": 2, "the rest": 8}, "shares_of_the_lowest_empty_state_percent": {"H 1s": 37, "C 2p": 28, "O 2p": 3, "N 2p": 2, "F 2p": 1, "the rest": 29}}, "ground_state": {"method": "r²SCAN+rVV10", "program": "our DFT code", "energy_above_hull_meV_per_atom": 366, "magnetic_order": "none"}, "notes_on_the_results": {"notes": ["What a shell has below the lowest energy that is counted, as in the 2s bands of N, O and F, is left out, so its count can be short. That limit may run through a band here, so the marks and centres of H 1s may depend on it.", "The remaining notes are on the crystal's structure and ground state.", "Its volume ends 5% smaller than in the measured structure from which it began. The calculation leaves out thermal and zero-point expansion.", "Another structure of this formula, a measured one (COD 4025406) in space group P2_12_12_1, lies 7 meV per atom below the crystal."]}, "run_times": {"this_property": ["Our DFT code, r²SCAN+rVV10 single point with density of states (72 atoms, 48 k-points, 324-point k-mesh for the density of states): 3.4 min on 16 vCPUs (Intel Xeon)."]}}